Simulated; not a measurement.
{"material": "amorphous Ga₄₇In₂₉Sn₂₄ oxide", "nominal_atomic_percent": {"Ga": 17.94, "In": 11.07, "O": 61.83, "Sn": 9.16}, "how_its_cells_were_made": "The learned potential PET-MAD-S 1.6 cooled 6 melts of about 99 atoms (starting temperature 3400 to 3800 K) at 76 to 84 K/ps, with its pressure corrected to DFT's, to 45% of their starting temperature, and then to 300 K in a few ps. VASP, in r²SCAN+rVV10 without spin, then relaxed each glass's atoms and volume at 0 K. Springs kept the hot anions from pairing. So fast a quench leaves more disorder than a real glass has, and the composition may really crystallise or unmix.", "cell": "Number 4 of 6. One cell's values scatter about the glass's.", "atoms_in_the_cell": {"Ga": 17, "In": 11, "O": 60, "Sn": 9}, "structure": {"method": "A learned potential's quench, last relaxed in r²SCAN+rVV10 by our DFT code.", "cubic_cell_side_angstrom": 10.609, "positions_angstrom": {"Ga": [[6.3, 3.82, 10.56], [1.45, 0.57, 9.57], [1.04, 0.34, 6.54], [7.1, 1.19, 0.05], [5.26, 2.71, 5.56], [9.76, 10.36, 1.38], [10.36, 5.41, 7.22], [6.16, 6.73, 9.01], [9.89, 1.37, 4.02], [3.72, 8.85, 9.02], [7.97, 4.02, 4.8], [3.0, 2.77, 9.2], [8.11, 9.32, 9.19], [8.51, 7.72, 6.44], [2.72, 7.97, 5.92], [8.02, 8.87, 3.76], [2.42, 3.4, 6.3]], "In": [[7.67, 4.4, 7.7], [5.58, 6.25, 5.68], [1.65, 5.45, 0.64], [9.01, 7.17, 0.61], [9.12, 4.18, 1.76], [6.3, 9.11, 1.16], [6.78, 1.02, 3.42], [0.66, 8.26, 8.62], [10.0, 2.98, 9.4], [3.79, 0.25, 0.99], [8.26, 0.85, 6.8]], "O": [[4.96, 9.88, 10.09], [2.09, 7.13, 1.83], [10.31, 6.01, 1.89], [5.82, 2.84, 3.74], [6.1, 1.78, 6.87], [0.97, 0.75, 3.13], [3.72, 6.33, 6.55], [4.32, 8.18, 4.88], [7.09, 6.6, 7.39], [3.34, 1.79, 2.67], [10.07, 0.69, 5.71], [8.24, 2.25, 4.62], [3.72, 3.62, 4.98], [2.01, 9.74, 5.46], [8.63, 2.53, 7.94], [7.69, 5.46, 0.67], [2.54, 1.75, 0.24], [1.97, 1.74, 5.7], [7.03, 7.81, 5.19], [2.5, 8.36, 7.68], [0.48, 10.37, 8.17], [6.41, 4.3, 5.9], [7.96, 2.83, 0.37], [8.13, 10.19, 0.44], [7.69, 7.69, 2.21], [4.63, 0.65, 4.92], [7.06, 7.96, 10.02], [2.31, 4.14, 2.26], [6.25, 9.51, 3.3], [7.81, 4.98, 3.28], [1.19, 2.31, 8.67], [9.04, 4.89, 6.02], [9.47, 4.96, 8.79], [9.63, 8.42, 9.76], [10.21, 7.23, 7.03], [5.11, 9.53, 7.41], [10.35, 8.69, 1.71], [5.36, 4.38, 1.45], [0.07, 1.0, 0.4], [10.25, 2.89, 2.95], [5.93, 0.72, 1.47], [8.37, 9.31, 7.37], [9.56, 8.07, 4.43], [3.36, 1.04, 8.46], [4.36, 7.07, 9.17], [1.97, 7.21, 4.37], [6.15, 4.87, 9.09], [3.68, 3.67, 7.65], [1.45, 4.83, 6.94], [5.55, 2.21, 9.89], [1.45, 6.42, 9.35], [7.24, 0.39, 8.91], [2.33, 9.59, 10.13], [4.85, 5.81, 3.61], [7.4, 10.45, 5.2], [5.06, 7.43, 1.56], [8.82, 0.14, 2.97], [3.34, 9.64, 2.69], [0.27, 3.76, 0.53], [3.09, 4.46, 10.01]], "Sn": [[4.14, 3.71, 2.97], [3.63, 7.62, 2.99], [2.77, 0.46, 4.13], [5.65, 9.57, 5.45], [5.29, 0.75, 8.39], [0.4, 7.49, 3.13], [1.27, 2.36, 1.79], [6.42, 6.01, 2.21], [3.05, 5.63, 8.32]]}}, "density": {"method": "The volume that VASP's r²SCAN+rVV10 gave after the learned potential's quench.", "known_error": "It was 4% from the measured density (root mean square) in 45 oxide glasses and dense films.", "g_per_cm3": 6.23}, "thermal_conductivity": {"method": "Calculated by the harmonic theory of Allen and Feldman, in r²SCAN+rVV10 without spin, by our plane-wave PAW DFT code. That relaxed the cell's atoms again at its volume, to 0.003 eV/Å, and found its force constants by perturbation theory, at 500 eV and Γ. They were interpolated to 4×4×4 wavevectors, with the long-ranged forces of the Born charges. A mode's diffusivity sums its couplings to the others by the heat flux, and we gave that sum's delta function a Gaussian's standard deviation of 1.1 meV, which is four spacings of the lower half of the modes. The modes have Bose–Einstein statistics, and the structure is frozen at every temperature. Anharmonicity, the long free paths of sound waves, any electrons' heat and a film's interfaces are left out.", "known_error": "It usually reads low, and it failed its check on films. For about 55 bulk oxide glasses at room temperature, it gave a median 0.8 of the measured value, and 0.65 to 1.1 for eight in ten. About a quarter of those were measured as diffusivities, which we multiplied by our own heat capacities. For 19 oxide and nitride films the median was 0.8 too, but that range was 0.5 to 1.6, and it predicted the changes between one laboratory's films no better than assuming none. In–Zn and In–Ga–Zn oxides read 0.45 to 0.75, and no oxide of Hf or Zr could be checked. Other temperatures are nearly unchecked, and the cold values can be much lower still, as Si₃N₄'s was at 100 K.", "at_300_k_w_per_m_k": 0.812, "along_x_y_and_z_at_300_k_w_per_m_k": [0.825, 0.838, 0.775], "by_temperature_w_per_m_k": {"100 K": 0.433, "150 K": 0.582, "200 K": 0.687, "250 K": 0.761, "300 K": 0.812, "400 K": 0.876, "500 K": 0.911, "600 K": 0.932}}, "dielectric_response": {"method": "Perturbation theory in r²SCAN+rVV10 by our DFT code, on a shifted 2×2×2 mesh, with the ions' part from the harmonic modes at Γ. One soft mode can dominate that part in a cell.", "known_error": "These weren't themselves checked against measurements. In 356 oxide cells both constants were a median 2% above those of a method in VASP, whose static constant erred by about 25% against measured oxides. That one was 1.6 to 1.8 times too high for five of nine films with much La or Zr, and only 0.4 to 0.6 of the four highest measured constants, those of Nb₂O₅, SrTa₂O₆, LaLuO₃ and a bismuth borate.", "electronic_dielectric_constant": 4.04, "static_dielectric_constant": 16.3, "mean_born_charges_e": {"Ga": 3.03, "In": 3.33, "O": -2.07, "Sn": 4.02}}, "run_times": ["r²SCAN+rVV10 relaxation, perturbation theory with a field and Allen–Feldman sums in our DFT code (97 atoms): 552 s on 16 vCPUs (AMD EPYC)."]}